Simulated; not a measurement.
{"formula": "Ca5MgTe6", "space_group": "C2/m", "property": "point defect", "of": {"defect": "interstitial Te"}, "method": {"name": "HSE06 supercell at one k-point, with the atoms held where r²SCAN+rVV10 left them after a search in PBEsol, and corrected for its size", "program": "VASP 6.6.1, with our DFT code for the band gap and the permittivities, and pydefect 0.10.1 for the correction"}, "notes": ["Charges from +2 to −2 were calculated, in a supercell of 48 atoms whose images lie 11.8 Å apart. There, at one mean-value k-point, away from Γ, VASP relaxed 16 defect structures with PBEsol, and then, with r²SCAN+rVV10, the best at each charge that the defect held. A relaxation stops, often at its first step in the second functional, once it is predicted to gain under 4 meV more in the first or 8 meV in the second, and that gain is counted. One that runs out of steps may have up to 50 meV left. The size correction (after Kumagai and Oba) uses a static permittivity of 13.2 to 13.5 by axis.", "Only its likeliest places were calculated, so a lower one may have been missed. Only the nearest neighbours are listed, so longer bonds may be left out.", "The remaining notes are on the crystal's structure and ground state.", "The gap in r²SCAN+rVV10 is typically 20 to 30% too narrow, by our tests.", "With spin–orbit coupling a gap in r²SCAN+rVV10 is usually too narrow, so it needn't be nearer the real one than the gap without."], "caution": "Some of these results are doubtful; see the notes after them.", "structure": {"cell": {"a": 7.693, "b": 13.328, "c": 7.691, "beta": 109.49}, "sites": [["Ca", "2a", 0, 0, 0], ["Ca", "4g", 0, 0.3307, 0], ["Ca", "4h", 0, 0.166, 0.5], ["Mg", "2d", 0, 0.5, 0.5], ["Te", "4i", 0.2592, 0, 0.7438], ["Te", "8j", 0.2425, 0.3384, 0.7435]], "relaxed_in": "r²SCAN+rVV10", "starting_structure": "a calculated one from the Alexandria database"}, "values": {"host_band_gap_eV": 2.37, "stable_charges": [2, 0, -2], "further_charges_may_be_stable": true, "transition_levels": [{"charges": "+2/0", "above_valence_band_eV": 0.4, "below_conduction_band_eV": 1.97}, {"charges": "0/-2", "above_valence_band_eV": 2.36, "below_conduction_band_eV": 0.02}]}, "ground_state": {"method": "r²SCAN+rVV10", "program": "our DFT code", "energy_above_hull_meV_per_atom": 21, "magnetic_order": "none"}, "repeats": [{"of": "the study of a defect in HSE06", "report": ["Our DFT code repeated one HSE06 run for each charge that counts, on the structure that was picked from VASP's runs, with its own PAW files. Counting from the valence-band top, it has (+2/0) at 0.37 eV (0.40 eV); (0/−2) at 2.34 eV (2.36 eV). VASP's values are in brackets. The gap, the step from the supercell's k-point to the true valence-band top and the permittivity weren't repeated. Our DFT code's orbitals weren't examined, so VASP's runs decide which states count."], "run_times": {"this_calculation": ["Our DFT code, HSE06 single point, 6 runs (1 k-point): from 50 s (49 atoms, charged cell) to 5.3 min (49 atoms, spin-polarised, charged cell) on 16 vCPUs, summing to 15 min.", "pydefect, finite-size charge corrections, 4 runs: 2 to 4 s each on 4 vCPUs (Intel Xeon), summing to 10 s.", "Our DFT code, r²SCAN+rVV10 single point with band energies (12 atoms, 4×4×4 k-mesh, bands at 26 k-points): 16 s on 16 vCPUs (Intel Xeon).", "Together these used 4.0 vCPU-hours."]}}], "notes_on_the_results": {"notes": ["VASP then ran HSE06 on six of the defect's structures and on the perfect cell, with the atoms held. Those are the states that were stable in r²SCAN or might become so, and the hybrid hasn't tested any other charge. The valence-band top is the perfect cell's highest level, moved by r²SCAN's step from its k-point to the true top, and the gap of 2.4 eV is HSE06's by our DFT code. These values leave out spin–orbit coupling, which narrows the ground state's gap by 0.27 eV.", "As the Fermi level rises through the gap, the defect's charge goes from +2 to 0, then −2. (+2/0) lies 0.40 eV above the valence-band top and 1.97 eV below the conduction-band bottom. It takes more than one electron at once, but there the charge +1 lies 0.01 eV higher, so near that a negative U isn't shown. (0/−2) lies 2.36 eV above the valence-band top and 0.02 eV below the conduction-band bottom. It takes more than one electron at once (negative U), and there the charge −1 lies 0.10 eV higher.", "Counting from the valence-band top, the study from r²SCAN+rVV10's energies, in the same gap, has (+2/+1) at 0.41 eV; (+1/0) at 0.47 eV; (0/−2) at 2.32 eV.", "At a charge of −2, it has 1 Mg at 2.57 Å and 3 Ca at 3.00 Å, and one Mg atom has moved 0.9 Å away from it. At a charge of 0, it has 1 Mg at 2.71 Å, 2 Te at 2.72 to 3.11 Å and 3 Ca at 2.92 to 3.38 Å, and one Te atom has moved 1.2 Å away from it. At a charge of +2, it has 1 Mg at 2.75 Å, 3 Te at 2.89 Å and 3 Ca at 3.36 to 3.41 Å, and one Mg atom has moved 1.2 Å away from it.", "That near the conduction-band bottom, and at so high a charge, (0/−2) may not lie in the gap at all, given the error of the correction for the cell's size."], "on_the_method": {"known_error": "This sort of defect wasn't checked systematically, but donors' levels deeper than 0.1 eV were 0.3 eV from measured ones on average, and anion vacancies' 0.5 eV."}}, "run_times": {"this_property": ["Our DFT code, r²SCAN single point, 2 runs (12 atoms): 12 s (3×3×3 k-mesh) and 20 s (5×5×5 k-mesh) on 4 vCPUs (AMD EPYC).", "Our DFT code, r²SCAN single point with band energies (12 atoms, 3×3×3 k-mesh, bands at 73 k-points): 13 s on 16 vCPUs (AMD EPYC).", "Our DFT code, r²SCAN single point with band energies, 2 runs (12 atoms, 3×3×3 k-mesh): 17 s (bands at 23 k-points) and 18 s (bands at 32 k-points) on 4 vCPUs (AMD EPYC).", "Our DFT code, HSE06 single point with band energies, 2 runs (12 atoms, 3×3×3 k-mesh): 82 s (bands at 1 k-point) and 2.7 min (bands at 3 k-points) on 16 vCPUs (AMD EPYC).", "Our DFT code, r²SCAN single point with band energies (12 atoms, 4×4×4 k-mesh, bands at 4 k-points): 11 s on 4 vCPUs (AMD EPYC).", "Our DFT code, r²SCAN DFPT Γ-point phonons, permittivity and Born charges with their ground state (12 atoms, 36 k-points, further k-points of its own for the field's response): 73 s on 16 vCPUs (AMD EPYC).", "pydefect, finite-size charge corrections, 29 runs: 2 to 4 s each on 4 vCPUs, summing to 69 s.", "Its runs, timed or not, include those on the perfect crystal, and the semilocal search for the defect's structures."]}}